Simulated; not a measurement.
{"formula": "CdGaSbS", "space_group": "R3m", "property": "point defect", "of": {"defect": "N on S's site"}, "method": {"name": "HSE06 supercell at one k-point, with the atoms held where r²SCAN+rVV10 left them after a search in PBEsol, and corrected for its size", "program": "VASP 6.6.1, with our DFT code for the band gap and the permittivities, and pydefect 0.10.1 for the correction", "known_error": "Only two deep acceptors' levels were checked, which were 0.06 and 0.13 eV deeper than measured."}, "notes": ["Charges from +1 to −1 were calculated, in a supercell of 48 atoms whose images lie 11.2 Å apart. There, at one mean-value k-point, away from Γ, VASP relaxed ten defect structures with PBEsol, and then, with r²SCAN+rVV10, the best at each charge that the defect held. A relaxation stops, often at its first step in the second functional, once it is predicted to gain under 4 meV more in the first or 8 meV in the second, and that gain is counted. One that runs out of steps may have up to 50 meV left. The size correction (after Kumagai and Oba) uses a static permittivity of 11.7 to 12.4 by axis.", "Only the nearest neighbours are listed, so longer bonds may be left out.", "A shallow level's depth isn't the hybrid's own, since the model takes its mass and permittivity from the study in r²SCAN.", "The remaining notes are on the crystal's structure and ground state.", "Without spin–orbit coupling, a narrow gap in r²SCAN+rVV10 of a compound of Sb, Te, Hg or Tl can be too wide as well as too narrow.", "With spin–orbit coupling a gap in r²SCAN+rVV10 is usually too narrow, so it needn't be nearer the real one than the gap without."], "caution": "Some of these results are doubtful; see the notes after them.", "values": {"host_band_gap_eV": 0.91, "stable_charges": [0, -1], "transition_levels": [{"charges": "0/-1", "above_valence_band_eV": 0.03, "below_conduction_band_eV": 0.88, "kind": "shallow acceptor"}]}, "structure": {"cell": {"a": 4.239, "c": 20.65}, "sites": [["Cd", "3a", 0, 0, 0], ["Ga", "3a", 0, 0, 0.489], ["Sb", "3a", 0, 0, 0.8655], ["S", "3a", 0, 0, 0.3762]], "relaxed_in": "r²SCAN+rVV10", "starting_structure": "a calculated one, made by putting other elements into a structure from the Materials Project or the Crystallography Open Database and relaxing it with the learned potential PET-OMat"}, "ground_state": {"method": "r²SCAN+rVV10", "program": "our DFT code", "energy_above_hull_meV_per_atom": 14, "magnetic_order": "none"}, "repeats": [{"of": "the study of a defect in HSE06", "report": ["Our DFT code repeated one HSE06 run for each charge that counts, on the structure that was picked from VASP's runs, with its own PAW files. Counting from the valence-band top, it has (0/−1) shallow, about 0.029 eV from the valence-band top by a hydrogen-like model (shallow, about 0.029 eV from the valence-band top by a hydrogen-like model). VASP's values are in brackets. Any hydrogen-like estimate comes from our DFT code's own mass. The gap, the step from the supercell's k-point to the true valence-band top and the permittivity weren't repeated. Our DFT code's orbitals weren't examined, so VASP's runs decide which states count. A shallow level is a hydrogen-like estimate, and the search for a deeper state wasn't repeated.", "VASP finds no donor level, and the states that our DFT code repeated give none.", "The repeat doesn't remove any doubt that the notes give."], "run_times": {"this_calculation": ["Our DFT code, HSE06 single point, 2 runs (48 atoms, 1 k-point): 89 s (charged cell) and 92 s on 16 vCPUs (Intel Xeon).", "pydefect, finite-size charge corrections: 2 s on 4 vCPUs (AMD EPYC).", "Our DFT code, r²SCAN+rVV10 single point with band energies (4 atoms, 196 k-points, bands at 26 k-points): 11 s on 4 vCPUs (Intel Xeon).", "Together these used 49 vCPU-minutes."]}}], "notes_on_the_results": {"notes": ["VASP then ran HSE06 on two of the defect's structures and on the perfect cell, with the atoms held. Those are the states that were stable in r²SCAN or might become so, and the hybrid hasn't tested any other charge. The valence-band top is the perfect cell's highest level, moved by r²SCAN's step from its k-point to the true top, and the gap of 0.9 eV is HSE06's by our DFT code. These values leave out spin–orbit coupling, which narrows the ground state's gap by 0.20 eV.", "As the Fermi level rises through the gap, the defect's charge goes from 0 to −1. (0/−1) is shallow: no deeper state of its hole was found, and a hydrogen-like model with a calculated band mass of 0.32 free-electron masses binds it by roughly 0.029 eV. No positive state was found to be stable in the gap.", "Counting from the valence-band top, the study from r²SCAN+rVV10's energies, in the same gap, has (0/−1) shallow, about 0.029 eV from the valence-band top by a hydrogen-like model.", "At a charge of −1, it has 1 Ga at 1.91 Å and 3 Cd at 2.23 Å, where S had 1 Ga at 2.33 Å and 3 Cd at 2.60 Å.", "In HSE06 some of the charge is in a band at a charge of 0, so that state is left out.", "These further numbers aren't settled. A state at a charge of 0 isn't counted, since some of the charge is in a band. If it is counted, then by HSE06's own states, at 0 and −1, (0/−1) lies 0.06 eV inside the valence band. The energy of so spread a hole depends on the cell. At its one k-point, the perfect crystal's highest filled level lies 0.41 eV below the valence-band top, and the hole gains up to 0.10 eV by exchange with itself."]}, "run_times": {"this_property": ["Our DFT code, r²SCAN single point, 2 runs (4 atoms): 6 s (108 k-points) and 8 s (392 k-points) on 4 vCPUs (AMD EPYC).", "Our DFT code, r²SCAN single point with band energies, 4 runs (4 atoms): from 5 s (196 k-points, bands at 4 k-points) to 13 s (242 k-points, bands at 150 k-points) on 4 vCPUs (AMD EPYC), summing to 32 s.", "Our DFT code, HSE06 single point with band energies (4 atoms, 196 k-points, bands at 1 k-point): 36 s on 16 vCPUs (AMD EPYC).", "Our DFT code, r²SCAN DFPT Γ-point phonons, permittivity and Born charges with their ground state (4 atoms, 392 k-points, further k-points of its own for the field's response): 1.7 min on 4 vCPUs (AMD EPYC).", "pydefect, finite-size charge corrections, 10 runs: 2 to 3 s each on 4 vCPUs (AMD EPYC), summing to 22 s.", "Its runs, timed or not, include those on the perfect crystal, and the semilocal search for the defect's structures."]}}